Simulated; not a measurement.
{"formula": "Na3LiBi2O6", "space_group": "C2/m", "property": "orbital make-up of the electronic states", "method": {"name": "r²SCAN, with Löwdin's projections of the states", "program": "our DFT code", "known_error": "In our tests on 61 crystals, our DFT code and VASP agreed within 0.05 eV on a centre and 1 point on a share nine times in ten, but another choice of orbitals often changes a share by 10 to 60% of itself, and typically moves a centre by 0.1 eV, or by 0.3 for an early metal's d and 0.7 for a metal's p."}, "notes": ["Our DFT code projects the states on free atoms' orbitals, made orthogonal by Löwdin's method, and our own script averages over energy, so counts and shares are approximate.", "A shell's centre is the mean energy of the middle 80% of its filled states, over all its element's atoms, and its marks are the means around their 10% and 90% points. Its count includes its share of the bonds, so a formally empty shell has one too.", "What a shell has below the lowest energy that is counted, as in the 2s bands of N, O and F, is left out, so its count can be short.", "Energies are from the valence-band top, and states are counted down to −12 eV, or −17 for Bi 6s. A shell may have gaps between its marks, so its centre is a mean and needn't be a level. Weight in a distant band can pull a mark far out, and the centre too.", "The shares of the highest filled and the lowest empty state are means over any states that are degenerate with them. Those within 0.3 eV can differ, since a flatter band nearby can outweigh that state.", "The rest of the states lies in shells that aren't named, such as most elements' outer s, or in no orbital, as between the atoms. Most metals' empty p shells aren't projected on, so their neighbours' counts and shares take in part of that weight.", "These states are calculated without spin–orbit coupling, which would split Bi 6p.", "The remaining notes are on the crystal's structure and ground state.", "r²SCAN can choose the wrong magnetic order, or give one to a crystal that really has none."], "caution": "The crystal's structure or ground state is in some doubt; see the notes after the results.", "structure": {"cell": {"a": 5.803, "b": 9.998, "c": 5.808, "beta": 109.22}, "sites": [["Na", "2a", 0, 0, 0], ["Na", "4g", 0, 0.3427, 0], ["Li", "2d", 0, 0.5, 0.5], ["Bi", "4h", 0, 0.1665, 0.5], ["O", "4i", 0.2339, 0, 0.7257], ["O", "8j", 0.2462, 0.3258, 0.7201]], "relaxed_in": "r²SCAN", "starting_structure": "a calculated one from the Alexandria database"}, "values": {"filled_shells": {"Bi 6s": {"electrons_per_atom": 1.4, "centre_eV": -9.44, "lower_mark_eV": -10.8, "upper_mark_eV": -1.3}, "Bi 6p": {"electrons_per_atom": 1.3, "centre_eV": -4.99, "lower_mark_eV": -5.7, "upper_mark_eV": -3.8}, "O 2p": {"electrons_per_atom": 5.1, "centre_eV": -3.28, "lower_mark_eV": -5.6, "upper_mark_eV": -2.0}}, "shares_within_0.3_eV_of_the_valence_band_top_percent": {"O 2p": 71, "Bi 6s": 24, "the rest": 5}, "shares_within_0.3_eV_of_the_conduction_band_bottom_percent": {"O 2p": 70, "Bi 6s": 26, "the rest": 5}, "shares_of_the_highest_filled_state_percent": {"O 2p": 70, "Bi 6s": 28, "the rest": 2}, "shares_of_the_lowest_empty_state_percent": {"O 2p": 68, "Bi 6s": 26, "the rest": 7}}, "ground_state": {"method": "r²SCAN", "program": "our DFT code", "energy_above_hull_meV_per_atom": 92, "magnetic_order": "antiferromagnetic"}, "notes_on_the_results": {"notes": ["The remaining notes are on the crystal's structure and ground state.", "In r²SCAN, a gap as narrow as this crystal's is often half the real one, or less.", "By the formula's charges, its Bi has a partly filled s shell, so in the real crystal those ions may split into two valences, and have no moments. In our tests the lowest forms of BaBiO₃, SrBiO₃ and BiO₂ had two Bi sites and no moments."]}, "run_times": {"this_property": ["Our DFT code, r²SCAN single point with density of states (24 atoms, 80 k-points, 640-point k-mesh for the density of states, spin-polarised): 3.0 min on 16 vCPUs (Intel Xeon)."]}}